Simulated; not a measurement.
{"material": "W₂B on Ge(001)", "family": "metallic compounds on silicon and germanium", "design": {"semiconductor": "Ge", "face": "(001)", "contact": "W2B"}, "name": "W₂B on Ge(001)", "semiconductor": "Ge", "semiconductor_face": "(001)", "contact": "W2B", "contact_structure": "relaxed from COD 1511333", "contact_space_group": "I4/mcm", "spin": "none, so any magnetic order is left out", "terminating_element": null, "segregated_element": null, "method": "Periodic cells of alternating semiconductor and contact, each with two interfaces and its own orientation of the contact, which takes the strain. The learned potential PET-MAD chose each cell's endings and arrangement. Our DFT code then relaxed all but the semiconductor's middle in r²SCAN (PAW, 480 eV). A barrier joins r²SCAN's Fermi level to the bulk's HSE06 band edges through the electrostatic potential in that middle, with spin–orbit coupling in the valence edge. It and the interface energy are means of the cell's two interfaces. The interface energy is against the bulk semiconductor and the strained contact, whose strain energy is the learned potential's, at the chemical potentials given, and against the pure element for any added atoms. A relaxation has settled once its forces are under 0.12 eV/Å and the next step promises under 0.03 eV, or once they are under 0.35 eV/Å and two steps have gained under 0.03 eV.", "check_against_measurements": {"summary": "This method failed its comparison with measurements on such contacts. Against published barriers of 12 compound contacts on Si and Ge, half of them sputtered nitrides and most with one reading, it was 0.30 eV off (root mean square). The difference between two contacts was 0.36 eV off, which is worse than the 0.26 eV of predicting none, and had the right sign in only 7 of 18 pairs that differ by 0.2 eV or more. Three of the nitrides, including the worst miss, had an amorphous layer at the interface, which the calculation lacks, but it fails without them too. SiGe and interface energies are unchecked. So these values are this method's, and aren't known to be a real contact's.", "properties": {}}, "known_limit": "In the comparison with measurements, six of the seven contacts on Ge whose electron barriers were calculated under 0.35 eV measure 0.49 to 0.60 eV. So a low calculated electron barrier on Ge, or a high one for holes, is probably not a real contact's.", "notes": ["every interface is clean and at 0 K; the search lets the outer 3 to 4 Å of each crystal mix, which for a reactive metal can take up most or all of the contact, as that may be only 11 Å thick", "the search is short and can miss the lowest arrangement, and the barriers have no image lowering or band bending", "the k-mesh is shifted to leave out the zone's centre, so states at a band's very edge aren't sampled; a negative barrier means that the Fermi level lies in the band, and its size is rough", "VASP supplied the band edges' small steps from the k-mesh to the true extrema, and the spin–orbit shift"], "caution": "Some of these results are doubtful; see the notes after them.", "electron_barrier_eV": 0.57, "hole_barrier_eV": 0.08, "hse06_band_gap_eV": 0.65, "interface_energy_J_per_m2": 1.94, "values_are": "means over the cells", "cells_without_a_result": 0, "barrier_standard_error_eV": 0.07, "barrier_standard_error_is": "from the 0.14 eV by which such a contact's cells usually scatter", "chemical_potentials_against_the_elements_eV": {"Ge": 0.0, "W": -0.2, "B": -0.4}, "cells": [{"contact_face": "(001)", "contact_strains_percent": [2.1, 2.1], "area_angstrom2": 64.4, "formula": "B24Ge60W40", "electron_barrier_eV": 0.61, "hole_barrier_eV": 0.04, "interface_energy_J_per_m2": 2.0, "k_mesh": [4, 4, 1], "largest_force_eV_per_angstrom": 0.075, "relaxation_settled": true, "thickest_mixed_layer_angstrom": 0.0, "contact_atoms": 64, "contact_atoms_over_3.6_angstrom_from_the_semiconductors": 40, "structure_from_the_learned_potential": {"lattice_angstrom": [[8.027, 0.0, 0.0], [0.0, 8.027, 0.0], [2.456, -1.523, 33.808]], "species": ["B", "B", "B", "B", "W", "W", "W", "W", "W", "W", "W", "W", "B", "B", "B", "B", "Ge", "Ge", "Ge", "Ge", "Ge", "Ge", "Ge", "Ge", "Ge", "Ge", "Ge", "Ge", "Ge", "Ge", "Ge", "Ge", "Ge", "Ge", "Ge", "Ge", "Ge", "Ge", "Ge", "Ge", "Ge", "Ge", "Ge", "Ge", "Ge", "Ge", "Ge", "Ge", "Ge", "Ge", "Ge", "Ge", "Ge", "Ge", "Ge", "Ge", "Ge", "Ge", "Ge", "Ge", "Ge", "Ge", "Ge", "Ge", "Ge", "Ge", "Ge", "Ge", "Ge", "Ge", "Ge", "Ge", "Ge", "Ge", "Ge", "Ge", "B", "B", "B", "B", "W", "W", "W", "W", "W", "W", "W", "W", "B", "B", "B", "B", "W", "W", "W", "W", "W", "W", "W", "W", "B", "B", "B", "B", "W", "W", "W", "W", "W", "W", "W", "W", "B", "B", "B", "B", "W", "W", "W", "W", "W", "W", "W", "W"], "cartesian_positions_angstrom": [[3.503, 4.039, -13.44], [7.516, 0.025, -13.44], [3.503, 0.052, -13.438], [7.516, 4.066, -13.438], [2.867, 6.06, -12.246], [6.88, 2.047, -12.246], [5.492, 4.701, -12.248], [1.478, 0.688, -12.248], [5.494, 7.419, -12.235], [1.481, 3.406, -12.235], [4.137, 2.049, -12.139], [0.124, 6.062, -12.139], [7.521, 0.079, -11.565], [3.507, 4.093, -11.565], [3.5, 8.027, -11.564], [7.514, 4.013, -11.564], [6.55, 6.011, -10.026], [2.537, 1.998, -10.026], [1.704, 6.025, -9.922], [5.716, 2.012, -9.922], [6.004, 7.999, -8.565], [1.991, 3.986, -8.565], [6.014, 4.041, -8.55], [2.001, 0.027, -8.55], [8.015, 0.06, -7.124], [4.001, 4.073, -7.123], [8.02, 3.961, -7.115], [4.007, 7.974, -7.115], [4.006, 6.021, -5.654], [4.021, 2.012, -5.722], [0.008, 6.025, -5.722], [-0.007, 2.008, -5.654], [6.02, 2.007, -4.257], [6.02, 6.02, -4.257], [2.007, 2.007, -4.257], [2.007, 6.02, -4.257], [6.02, 4.013, -2.838], [6.02, 8.027, -2.838], [2.007, 4.013, -2.838], [2.007, 8.027, -2.838], [0.0, 0.0, -1.419], [0.0, 4.013, -1.419], [4.013, 0.0, -1.419], [4.013, 4.013, -1.419], [0.0, 2.007, 0.0], [0.0, 6.02, 0.0], [4.013, 2.007, 0.0], [4.013, 6.02, 0.0], [2.007, 6.02, 1.419], [2.007, 2.007, 1.419], [6.02, 6.02, 1.419], [6.02, 2.007, 1.419], [2.007, 8.027, 2.838], [2.007, 4.013, 2.838], [6.02, 8.027, 2.838], [6.02, 4.013, 2.838], [4.013, 4.013, 4.257], [4.013, 0.0, 4.257], [8.027, 4.013, 4.257], [8.027, 0.0, 4.257], [4.011, 6.027, 5.654], [4.007, 2.0, 5.723], [8.022, 6.012, 5.723], [8.024, 2.014, 5.654], [2.058, 6.028, 7.117], [6.071, 2.014, 7.116], [5.958, 6.034, 7.122], [1.945, 2.021, 7.123], [1.98, 8.034, 8.552], [5.993, 4.022, 8.551], [2.033, 4.03, 8.568], [6.047, 0.017, 8.568], [8.02, 4.319, 9.92], [4.007, 0.304, 9.92], [0.004, 7.493, 10.024], [4.016, 3.48, 10.024], [5.922, 6.537, 11.566], [1.908, 2.524, 11.566], [6.001, 2.529, 11.569], [1.988, 6.542, 11.569], [3.951, 1.892, 12.139], [7.965, 5.906, 12.14], [6.612, 0.537, 12.241], [2.599, 4.551, 12.241], [7.967, 3.163, 12.242], [3.953, 7.176, 12.242], [1.299, 0.54, 12.251], [5.313, 4.553, 12.251], [5.949, 2.526, 13.442], [1.936, 6.54, 13.442], [1.96, 2.527, 13.445], [5.974, 6.54, 13.445], [2.606, 0.517, 14.555], [6.619, 4.53, 14.555], [1.297, 4.531, 14.55], [5.31, 0.518, 14.55], [3.956, 3.169, 14.561], [7.97, 7.183, 14.561], [7.969, 1.856, 14.595], [3.956, 5.87, 14.595], [1.95, 2.526, 15.763], [5.964, 6.539, 15.763], [5.963, 2.525, 15.764], [1.95, 6.538, 15.764], [6.607, 0.519, 16.906], [2.594, 4.532, 16.906], [5.311, 4.533, 16.901], [1.298, 0.52, 16.901], [7.97, 3.177, 16.909], [3.957, 7.19, 16.909], [3.956, 1.882, 16.902], [7.969, 5.895, 16.902], [5.961, 2.525, 18.042], [1.948, 6.538, 18.042], [1.949, 2.525, 18.043], [5.963, 6.538, 18.043], [2.619, 0.522, 19.216], [6.633, 4.535, 19.216], [1.304, 4.536, 19.249], [5.317, 0.522, 19.249], [3.958, 3.18, 19.259], [7.971, 7.194, 19.259], [7.97, 1.872, 19.255], [3.957, 5.885, 19.255]]}, "structure_relaxed_in_r2scan": {"lattice_angstrom": [[8.027, 0.0, 0.0], [0.0, 8.027, 0.0], [2.446, -1.526, 33.914]], "species": ["B", "B", "B", "B", "W", "W", "W", "W", "W", "W", "W", "W", "B", "B", "B", "B", "Ge", "Ge", "Ge", "Ge", "Ge", "Ge", "Ge", "Ge", "Ge", "Ge", "Ge", "Ge", "Ge", "Ge", "Ge", "Ge", "Ge", "Ge", "Ge", "Ge", "Ge", "Ge", "Ge", "Ge", "Ge", "Ge", "Ge", "Ge", "Ge", "Ge", "Ge", "Ge", "Ge", "Ge", "Ge", "Ge", "Ge", "Ge", "Ge", "Ge", "Ge", "Ge", "Ge", "Ge", "Ge", "Ge", "Ge", "Ge", "Ge", "Ge", "Ge", "Ge", "Ge", "Ge", "Ge", "Ge", "Ge", "Ge", "Ge", "Ge", "B", "B", "B", "B", "W", "W", "W", "W", "W", "W", "W", "W", "B", "B", "B", "B", "W", "W", "W", "W", "W", "W", "W", "W", "B", "B", "B", "B", "W", "W", "W", "W", "W", "W", "W", "W", "B", "B", "B", "B", "W", "W", "W", "W", "W", "W", "W", "W"], "cartesian_positions_angstrom": [[3.526, 4.031, -13.489], [7.539, 0.017, -13.489], [3.526, 0.042, -13.489], [7.54, 4.055, -13.489], [2.898, 6.052, -12.252], [6.911, 2.038, -12.252], [5.513, 4.703, -12.308], [1.5, 0.69, -12.308], [5.514, 7.4, -12.306], [1.501, 3.386, -12.306], [4.16, 2.039, -12.183], [0.146, 6.052, -12.183], [7.54, 0.064, -11.589], [3.526, 4.078, -11.589], [3.525, 8.024, -11.59], [7.538, 4.01, -11.589], [6.422, 6.023, -10.069], [2.409, 2.01, -10.069], [1.719, 6.029, -9.954], [5.732, 2.016, -9.954], [6.001, 8.013, -8.554], [1.988, 4.0, -8.554], [6.008, 4.04, -8.546], [1.995, 0.026, -8.546], [8.012, 0.05, -7.111], [3.999, 4.063, -7.111], [8.015, 3.968, -7.106], [4.002, 7.981, -7.106], [4.006, 6.02, -5.648], [4.02, 2.009, -5.716], [0.007, 6.023, -5.716], [-0.008, 2.007, -5.648], [6.02, 2.007, -4.257], [6.02, 6.02, -4.257], [2.007, 2.007, -4.257], [2.007, 6.02, -4.257], [6.02, 4.013, -2.838], [6.02, 8.027, -2.838], [2.007, 4.013, -2.838], [2.007, 8.027, -2.838], [0.0, 0.0, -1.419], [0.0, 4.013, -1.419], [4.013, 0.0, -1.419], [4.013, 4.013, -1.419], [0.0, 2.007, 0.0], [0.0, 6.02, 0.0], [4.013, 2.007, 0.0], [4.013, 6.02, 0.0], [2.007, 6.02, 1.419], [2.007, 2.007, 1.419], [6.02, 6.02, 1.419], [6.02, 2.007, 1.419], [2.007, 8.027, 2.838], [2.007, 4.013, 2.838], [6.02, 8.027, 2.838], [6.02, 4.013, 2.838], [4.013, 4.013, 4.257], [4.013, 0.0, 4.257], [8.027, 4.013, 4.257], [8.027, 0.0, 4.257], [4.014, 6.029, 5.644], [4.009, 2.001, 5.713], [8.023, 6.014, 5.713], [8.027, 2.015, 5.644], [2.053, 6.037, 7.096], [6.067, 2.023, 7.096], [5.969, 6.042, 7.106], [1.956, 2.029, 7.106], [1.981, 8.044, 8.533], [5.994, 4.031, 8.533], [2.02, 4.042, 8.546], [6.034, 0.028, 8.546], [8.016, 4.319, 9.938], [4.002, 0.305, 9.938], [-0.0, 7.625, 10.053], [4.013, 3.612, 10.053], [5.934, 6.52, 11.571], [1.92, 2.507, 11.571], [6.002, 2.51, 11.57], [1.988, 6.524, 11.57], [3.958, 1.875, 12.164], [7.972, 5.888, 12.164], [6.625, 0.52, 12.285], [2.611, 4.533, 12.285], [7.973, 3.135, 12.233], [3.959, 7.148, 12.233], [1.295, 0.522, 12.288], [5.308, 4.535, 12.288], [5.955, 2.509, 13.465], [1.942, 6.522, 13.465], [1.967, 2.508, 13.473], [5.981, 6.521, 13.473], [2.614, 0.513, 14.602], [6.627, 4.526, 14.602], [1.301, 4.531, 14.601], [5.314, 0.517, 14.601], [3.964, 3.156, 14.591], [7.978, 7.17, 14.591], [7.976, 1.862, 14.62], [3.963, 5.876, 14.621], [1.95, 2.524, 15.822], [5.964, 6.538, 15.822], [5.97, 2.515, 15.83], [1.957, 6.528, 15.83], [6.637, 0.511, 16.948], [2.624, 4.525, 16.948], [5.29, 4.528, 16.932], [1.277, 0.514, 16.932], [7.972, 3.194, 16.961], [3.959, 7.207, 16.961], [3.957, 1.846, 16.946], [7.97, 5.86, 16.946], [5.959, 2.52, 18.063], [1.946, 6.534, 18.063], [1.955, 2.514, 18.068], [5.968, 6.527, 18.068], [2.606, 0.506, 19.273], [6.619, 4.519, 19.273], [1.313, 4.522, 19.303], [5.326, 0.509, 19.303], [3.954, 3.172, 19.29], [7.967, 7.185, 19.29], [7.967, 1.858, 19.292], [3.953, 5.872, 19.292]]}}, {"contact_face": "(110)", "contact_strains_percent": [2.1, 1.2], "area_angstrom2": 96.6, "formula": "B40Ge94W70", "electron_barrier_eV": 0.56, "hole_barrier_eV": 0.09, "interface_energy_J_per_m2": 1.89, "k_mesh": [4, 2, 1], "largest_force_eV_per_angstrom": 0.096, "relaxation_settled": true, "thickest_mixed_layer_angstrom": 0.0, "contact_atoms": 110, "contact_atoms_over_3.6_angstrom_from_the_semiconductors": 69, "structure_from_the_learned_potential": {"lattice_angstrom": [[-8.027, 0.0, 0.0], [-4.013, -12.04, 0.0], [-0.994, -4.027, 36.727]], "species": ["W", "W", "W", "W", "W", "W", "W", "W", "W", "W", "W", "W", "W", "W", "W", "B", "B", "B", "B", "B", "B", "B", "B", "B", "B", "W", "W", "W", "W", "W", "Ge", "Ge", "Ge", "Ge", "Ge", "Ge", "Ge", "Ge", "Ge", "Ge", "Ge", "Ge", "Ge", "Ge", "Ge", "Ge", "Ge", "Ge", "Ge", "Ge", "Ge", "Ge", "Ge", "Ge", "Ge", "Ge", "Ge", "Ge", "Ge", "Ge", "Ge", "Ge", "Ge", "Ge", "Ge", "Ge", "Ge", "Ge", "Ge", "Ge", "Ge", "Ge", "Ge", "Ge", "Ge", "Ge", "Ge", "Ge", "Ge", "Ge", "Ge", "Ge", "Ge", "Ge", "Ge", "Ge", "Ge", "Ge", "Ge", "Ge", "Ge", "Ge", "Ge", "Ge", "Ge", "Ge", "Ge", "Ge", "Ge", "Ge", "Ge", "Ge", "Ge", "Ge", "Ge", "Ge", "Ge", "Ge", "Ge", "Ge", "Ge", "Ge", "Ge", "Ge", "Ge", "Ge", "Ge", "Ge", "Ge", "Ge", "Ge", "Ge", "Ge", "Ge", "W", "W", "W", "W", "W", "B", "B", "B", "B", "B", "B", "B", "B", "B", "B", "W", "W", "W", "W", "W", "W", "W", "W", "W", "W", "W", "W", "W", "W", "W", "W", "W", "W", "W", "W", "B", "B", "B", "B", "B", "B", "B", "B", "B", "B", "W", "W", "W", "W", "W", "W", "W", "W", "W", "W", "W", "W", "W", "W", "W", "W", "W", "W", "W", "W", "B", "B", "B", "B", "B", "B", "B", "B", "B", "B", "W", "W", "W", "W", "W"], "cartesian_positions_angstrom": [[-1.165, -0.402, -13.839], [-5.178, -7.626, -13.839], [-9.177, -5.212, -13.828], [-5.163, -2.817, -13.828], [-9.178, -10.034, -13.803], [-7.902, -7.625, -13.652], [-3.888, -0.404, -13.652], [-3.878, -5.221, -13.647], [-7.891, -2.808, -13.647], [-3.883, -10.034, -13.625], [-6.474, -0.38, -12.441], [-10.486, -7.647, -12.442], [-6.455, -10.033, -12.415], [-6.44, -5.19, -12.423], [-2.425, -2.836, -12.424], [-4.48, -6.722, -11.852], [-8.473, -6.099, -11.854], [-0.467, -1.309, -11.855], [-4.461, -1.931, -11.853], [-4.495, -11.528, -11.836], [-4.493, -8.542, -11.838], [-8.49, -4.281, -11.808], [-4.475, -3.749, -11.808], [-8.51, -10.962, -11.796], [-8.512, -9.109, -11.794], [-2.583, -0.402, -11.174], [-6.596, -7.627, -11.173], [-6.59, -2.803, -11.153], [-2.576, -5.226, -11.154], [-10.649, -10.038, -11.154], [-5.044, -0.501, -10.235], [-9.057, -7.528, -10.235], [-5.059, -5.4, -10.095], [-1.046, -2.624, -10.094], [-5.123, -10.033, -10.061], [-2.052, -0.06, -8.636], [-6.071, -7.957, -8.635], [-6.084, -3.609, -8.626], [-2.068, -4.413, -8.628], [-10.048, -8.746, -8.326], [-10.053, -11.306, -8.334], [-4.037, -3.859, -7.207], [-8.052, -4.159, -7.204], [-4.072, -7.994, -7.163], [-0.057, -0.024, -7.162], [-7.99, -8.134, -7.049], [-7.99, -11.922, -7.056], [-8.021, -6.073, -5.683], [-8.035, -2.085, -5.748], [-4.022, -5.932, -5.748], [-4.009, -1.942, -5.687], [-7.984, -10.03, -5.569], [-4.062, -10.029, -5.704], [-6.02, -10.033, -4.257], [-6.02, -6.02, -4.257], [-10.033, -10.033, -4.257], [-2.007, -6.02, -4.257], [-2.007, -2.007, -4.257], [-6.02, -2.007, -4.257], [-6.02, -8.027, -2.838], [-6.02, -4.013, -2.838], [-10.033, -8.027, -2.838], [-2.007, -4.013, -2.838], [-2.007, 0.0, -2.838], [-6.02, 0.0, -2.838], [-4.013, -12.04, -1.419], [-4.013, -8.027, -1.419], [-8.027, -12.04, -1.419], [-8.027, -8.027, -1.419], [-8.027, -4.013, -1.419], [-4.013, -4.013, -1.419], [-4.013, -10.033, 0.0], [-4.013, -6.02, 0.0], [-8.027, -10.033, 0.0], [-8.027, -6.02, 0.0], [-8.027, -2.007, 0.0], [-4.013, -2.007, 0.0], [-6.02, -2.007, 1.419], [-10.033, -10.033, 1.419], [-2.007, -2.007, 1.419], [-6.02, -10.033, 1.419], [-6.02, -6.02, 1.419], [-2.007, -6.02, 1.419], [-6.02, 0.0, 2.838], [-10.033, -8.027, 2.838], [-2.007, 0.0, 2.838], [-6.02, -8.027, 2.838], [-6.02, -4.013, 2.838], [-2.007, -4.013, 2.838], [-4.013, -4.013, 4.257], [-8.027, -12.04, 4.257], [-8.027, -4.013, 4.257], [-4.013, -12.04, 4.257], [-4.013, -8.027, 4.257], [-8.027, -8.027, 4.257], [-4.073, -2.007, 5.595], [-8.045, -10.04, 5.705], [-7.995, -2.007, 5.682], [-3.99, -10.03, 5.717], [-4.029, -6.014, 5.706], [-8.005, -6.025, 5.717], [-2.083, -2.01, 6.925], [-2.012, -5.96, 7.118], [-6.027, -10.098, 7.112], [-5.961, -2.009, 7.131], [-6.008, -6.112, 7.206], [-10.021, -9.946, 7.208], [-2.059, -3.879, 8.45], [-2.061, -0.139, 8.445], [-5.967, -4.039, 8.594], [-9.98, -12.022, 8.598], [-6.0, -8.193, 8.642], [-10.014, -7.868, 8.649], [-8.026, -3.289, 9.746], [-8.031, -0.732, 9.736], [-3.965, -4.071, 10.053], [-7.968, -7.641, 10.059], [-7.976, -11.997, 10.054], [-3.958, -8.434, 10.058], [-4.914, -2.024, 11.476], [-8.993, -9.448, 11.507], [-4.982, -6.642, 11.513], [-4.995, -11.553, 11.654], [-9.008, -4.524, 11.659], [-7.414, -2.026, 12.57], [-3.444, -9.26, 12.575], [-7.458, -6.826, 12.575], [-7.454, -11.655, 12.591], [-3.44, -4.43, 12.592], [-1.522, -1.097, 13.212], [-1.523, -2.947, 13.215], [-9.569, -7.776, 13.227], [-5.556, -8.307, 13.225], [-5.54, -0.529, 13.255], [-5.539, -3.514, 13.255], [-5.552, -5.333, 13.271], [-9.587, -5.96, 13.271], [-9.567, -10.75, 13.272], [-5.573, -10.122, 13.268], [-3.578, -2.022, 13.834], [-7.608, -9.218, 13.841], [-3.594, -6.865, 13.842], [-11.589, -11.677, 13.858], [-7.574, -4.406, 13.86], [-6.154, -2.022, 15.044], [-6.158, -6.835, 15.066], [-10.172, -9.248, 15.065], [-2.134, -4.431, 15.069], [-6.147, -11.652, 15.068], [-0.858, -2.022, 15.221], [-8.886, -6.844, 15.247], [-4.872, -9.24, 15.246], [-4.857, -4.43, 15.258], [-8.871, -11.654, 15.258], [-3.455, -2.021, 16.481], [-7.467, -4.427, 16.491], [-3.458, -6.838, 16.483], [-7.471, -9.245, 16.482], [-11.481, -11.655, 16.49], [-9.538, -8.229, 17.117], [-5.521, -10.631, 17.116], [-5.523, -1.007, 17.115], [-1.507, -3.403, 17.114], [-5.524, -5.82, 17.118], [-9.537, -10.265, 17.117], [-1.507, -0.642, 17.113], [-5.523, -3.038, 17.114], [-9.534, -5.454, 17.117], [-5.525, -7.857, 17.117], [-3.565, -9.246, 17.744], [-7.574, -11.655, 17.744], [-7.577, -2.022, 17.741], [-3.561, -4.429, 17.744], [-7.578, -6.839, 17.744], [-8.882, -9.246, 19.126], [-4.871, -11.654, 19.126], [-4.869, -2.022, 19.126], [-8.884, -4.429, 19.126], [-4.869, -6.837, 19.126], [-10.172, -11.654, 19.019], [-2.147, -2.021, 19.02], [-6.158, -4.429, 19.019], [-10.173, -6.837, 19.019], [-6.16, -9.246, 19.019], [-7.468, -11.654, 20.398], [-7.465, -2.021, 20.402], [-3.455, -4.428, 20.398], [-7.464, -6.838, 20.398], [-3.451, -9.244, 20.398], [-9.517, -5.818, 21.027], [-5.503, -8.227, 21.028], [-9.52, -10.629, 21.028], [-1.491, -1.005, 21.03], [-5.507, -3.402, 21.031], [-9.516, -7.858, 21.027], [-5.504, -10.267, 21.026], [-5.507, -0.643, 21.03], [-1.491, -3.04, 21.029], [-5.507, -5.456, 21.027], [-3.557, -6.838, 21.659], [-7.57, -9.245, 21.658], [-11.587, -11.655, 21.652], [-3.56, -2.021, 21.662], [-7.574, -4.428, 21.652]]}, "structure_relaxed_in_r2scan": {"lattice_angstrom": [[-8.027, 0.0, 0.0], [-4.013, -12.04, 0.0], [-0.954, -4.018, 36.683]], "species": ["W", "W", "W", "W", "W", "W", "W", "W", "W", "W", "W", "W", "W", "W", "W", "B", "B", "B", "B", "B", "B", "B", "B", "B", "B", "W", "W", "W", "W", "W", "Ge", "Ge", "Ge", "Ge", "Ge", "Ge", "Ge", "Ge", "Ge", "Ge", "Ge", "Ge", "Ge", "Ge", "Ge", "Ge", "Ge", "Ge", "Ge", "Ge", "Ge", "Ge", "Ge", "Ge", "Ge", "Ge", "Ge", "Ge", "Ge", "Ge", "Ge", "Ge", "Ge", "Ge", "Ge", "Ge", "Ge", "Ge", "Ge", "Ge", "Ge", "Ge", "Ge", "Ge", "Ge", "Ge", "Ge", "Ge", "Ge", "Ge", "Ge", "Ge", "Ge", "Ge", "Ge", "Ge", "Ge", "Ge", "Ge", "Ge", "Ge", "Ge", "Ge", "Ge", "Ge", "Ge", "Ge", "Ge", "Ge", "Ge", "Ge", "Ge", "Ge", "Ge", "Ge", "Ge", "Ge", "Ge", "Ge", "Ge", "Ge", "Ge", "Ge", "Ge", "Ge", "Ge", "Ge", "Ge", "Ge", "Ge", "Ge", "Ge", "Ge", "Ge", "W", "W", "W", "W", "W", "B", "B", "B", "B", "B", "B", "B", "B", "B", "B", "W", "W", "W", "W", "W", "W", "W", "W", "W", "W", "W", "W", "W", "W", "W", "W", "W", "W", "W", "W", "B", "B", "B", "B", "B", "B", "B", "B", "B", "B", "W", "W", "W", "W", "W", "W", "W", "W", "W", "W", "W", "W", "W", "W", "W", "W", "W", "W", "W", "W", "B", "B", "B", "B", "B", "B", "B", "B", "B", "B", "W", "W", "W", "W", "W"], "cartesian_positions_angstrom": [[-1.172, -0.406, -13.824], [-5.185, -7.629, -13.825], [-9.196, -5.225, -13.82], [-5.182, -2.811, -13.819], [-9.208, -10.037, -13.803], [-7.936, -7.64, -13.646], [-3.923, -0.402, -13.65], [-3.924, -5.223, -13.646], [-7.935, -2.817, -13.644], [-3.918, -10.04, -13.625], [-6.467, -0.4, -12.432], [-10.481, -7.637, -12.432], [-6.468, -10.04, -12.409], [-6.446, -5.2, -12.417], [-2.428, -2.84, -12.415], [-4.464, -6.724, -11.807], [-8.466, -6.098, -11.812], [-0.45, -1.311, -11.808], [-4.452, -1.938, -11.813], [-4.47, -11.527, -11.792], [-4.47, -8.546, -11.789], [-8.48, -4.274, -11.773], [-4.467, -3.757, -11.771], [-8.509, -10.964, -11.756], [-8.508, -9.111, -11.758], [-2.572, -0.394, -11.165], [-6.582, -7.633, -11.167], [-6.582, -2.801, -11.151], [-2.573, -5.227, -11.155], [-10.648, -10.036, -11.132], [-5.025, -0.499, -10.214], [-9.038, -7.537, -10.22], [-5.044, -5.414, -10.078], [-1.03, -2.604, -10.074], [-5.114, -10.031, -10.054], [-2.075, -0.038, -8.645], [-6.087, -7.984, -8.644], [-6.08, -3.628, -8.642], [-2.067, -4.388, -8.645], [-10.045, -8.71, -8.337], [-10.05, -11.336, -8.35], [-4.035, -3.864, -7.203], [-8.05, -4.154, -7.204], [-4.078, -7.989, -7.161], [-0.062, -0.029, -7.164], [-7.991, -8.134, -7.035], [-7.997, -11.924, -7.04], [-8.024, -6.065, -5.681], [-8.035, -2.089, -5.746], [-4.022, -5.931, -5.745], [-4.012, -1.952, -5.682], [-7.988, -10.03, -5.566], [-4.061, -10.032, -5.71], [-6.02, -10.033, -4.257], [-6.02, -6.02, -4.257], [-10.033, -10.033, -4.257], [-2.007, -6.02, -4.257], [-2.007, -2.007, -4.257], [-6.02, -2.007, -4.257], [-6.02, -8.027, -2.838], [-6.02, -4.013, -2.838], [-10.033, -8.027, -2.838], [-2.007, -4.013, -2.838], [-2.007, 0.0, -2.838], [-6.02, 0.0, -2.838], [-4.013, -12.04, -1.419], [-4.013, -8.027, -1.419], [-8.027, -12.04, -1.419], [-8.027, -8.027, -1.419], [-8.027, -4.013, -1.419], [-4.013, -4.013, -1.419], [-4.013, -10.033, 0.0], [-4.013, -6.02, 0.0], [-8.027, -10.033, 0.0], [-8.027, -6.02, 0.0], [-8.027, -2.007, 0.0], [-4.013, -2.007, 0.0], [-6.02, -2.007, 1.419], [-10.033, -10.033, 1.419], [-2.007, -2.007, 1.419], [-6.02, -10.033, 1.419], [-6.02, -6.02, 1.419], [-2.007, -6.02, 1.419], [-6.02, 0.0, 2.838], [-10.033, -8.027, 2.838], [-2.007, 0.0, 2.838], [-6.02, -8.027, 2.838], [-6.02, -4.013, 2.838], [-2.007, -4.013, 2.838], [-4.013, -4.013, 4.257], [-8.027, -12.04, 4.257], [-8.027, -4.013, 4.257], [-4.013, -12.04, 4.257], [-4.013, -8.027, 4.257], [-8.027, -8.027, 4.257], [-4.083, -2.007, 5.598], [-8.048, -10.046, 5.704], [-7.998, -2.008, 5.682], [-3.993, -10.029, 5.714], [-4.036, -6.009, 5.706], [-8.008, -6.026, 5.715], [-2.086, -2.013, 6.92], [-2.014, -5.971, 7.113], [-6.026, -10.092, 7.108], [-5.97, -2.012, 7.141], [-6.012, -6.112, 7.205], [-10.024, -9.952, 7.205], [-2.059, -3.882, 8.439], [-2.061, -0.14, 8.434], [-5.965, -4.046, 8.603], [-9.98, -12.02, 8.604], [-6.007, -8.191, 8.642], [-10.02, -7.877, 8.645], [-8.036, -3.325, 9.762], [-8.04, -0.706, 9.757], [-3.946, -4.048, 10.07], [-7.975, -7.665, 10.084], [-7.959, -12.021, 10.071], [-3.962, -8.42, 10.079], [-4.936, -2.022, 11.484], [-9.016, -9.461, 11.5], [-5.004, -6.637, 11.507], [-5.019, -11.563, 11.641], [-9.033, -4.521, 11.64], [-7.426, -2.022, 12.562], [-3.463, -9.258, 12.581], [-7.473, -6.829, 12.586], [-7.475, -11.665, 12.594], [-3.465, -4.423, 12.593], [-1.538, -1.094, 13.184], [-1.539, -2.949, 13.185], [-9.592, -7.783, 13.202], [-5.58, -8.3, 13.199], [-5.577, -0.531, 13.222], [-5.576, -3.511, 13.218], [-5.583, -5.333, 13.237], [-9.607, -5.96, 13.24], [-9.597, -10.746, 13.238], [-5.594, -10.12, 13.239], [-3.58, -2.019, 13.84], [-7.619, -9.22, 13.845], [-3.6, -6.858, 13.847], [-11.607, -11.658, 13.861], [-7.595, -4.42, 13.86], [-6.132, -2.019, 15.055], [-6.124, -6.835, 15.077], [-10.141, -9.242, 15.074], [-2.114, -4.418, 15.075], [-6.126, -11.656, 15.078], [-0.842, -2.021, 15.233], [-8.88, -6.833, 15.251], [-4.867, -9.248, 15.249], [-4.865, -4.43, 15.255], [-8.877, -11.652, 15.255], [-3.432, -2.015, 16.48], [-7.45, -4.424, 16.488], [-3.435, -6.835, 16.48], [-7.448, -9.236, 16.48], [-11.462, -11.648, 16.491], [-9.53, -8.23, 17.105], [-5.516, -10.63, 17.108], [-5.516, -1.013, 17.102], [-1.499, -3.403, 17.103], [-5.518, -5.82, 17.108], [-9.526, -10.256, 17.106], [-1.497, -0.637, 17.105], [-5.511, -3.026, 17.102], [-9.526, -5.446, 17.107], [-5.513, -7.851, 17.107], [-3.569, -9.243, 17.723], [-7.581, -11.655, 17.72], [-7.58, -2.024, 17.719], [-3.568, -4.428, 17.72], [-7.58, -6.842, 17.723], [-8.875, -9.241, 19.119], [-4.866, -11.653, 19.118], [-4.858, -2.017, 19.118], [-8.88, -4.424, 19.118], [-4.862, -6.832, 19.119], [-10.153, -11.653, 18.997], [-2.135, -2.021, 18.997], [-6.141, -4.424, 18.997], [-10.158, -6.836, 18.996], [-6.146, -9.245, 18.996], [-7.439, -11.649, 20.395], [-7.44, -2.013, 20.395], [-3.426, -4.422, 20.395], [-7.438, -6.834, 20.392], [-3.426, -9.235, 20.392], [-9.507, -5.822, 21.009], [-5.494, -8.228, 21.008], [-9.508, -10.631, 21.008], [-1.482, -1.013, 21.013], [-5.497, -3.401, 21.01], [-9.503, -7.846, 21.01], [-5.488, -10.256, 21.007], [-5.494, -0.635, 21.012], [-1.477, -3.024, 21.013], [-5.491, -5.447, 21.007], [-3.558, -6.841, 21.635], [-7.571, -9.242, 21.634], [-11.584, -11.653, 21.626], [-3.561, -2.022, 21.635], [-7.571, -4.428, 21.624]]}}, {"contact_face": "(211)", "contact_strains_percent": [-1.2, -2.4], "area_angstrom2": 64.4, "formula": "B23Ge62W46", "electron_barrier_eV": 0.65, "hole_barrier_eV": 0.0, "interface_energy_J_per_m2": 1.95, "depth_of_the_deepest_atom_whose_bonding_differs_from_the_bulks_angstrom": 4.2, "k_mesh": [4, 4, 1], "largest_force_eV_per_angstrom": 0.049, "relaxation_settled": true, "thickest_mixed_layer_angstrom": 0.0, "contact_atoms": 69, "contact_atoms_over_3.6_angstrom_from_the_semiconductors": 41, "structure_from_the_learned_potential": {"lattice_angstrom": [[-8.027, 0.0, 0.0], [-4.013, -8.027, 0.0], [1.506, 1.494, 34.59]], "species": ["B", "B", "W", "W", "W", "W", "W", "W", "W", "W", "B", "B", "B", "B", "W", "W", "W", "W", "W", "W", "Ge", "Ge", "B", "Ge", "Ge", "Ge", "Ge", "Ge", "Ge", "Ge", "Ge", "Ge", "Ge", "Ge", "Ge", "Ge", "Ge", "Ge", "Ge", "Ge", "Ge", "Ge", "Ge", "Ge", "Ge", "Ge", "Ge", "Ge", "Ge", "Ge", "Ge", "Ge", "Ge", "Ge", "Ge", "Ge", "Ge", "Ge", "Ge", "Ge", "Ge", "Ge", "Ge", "Ge", "Ge", "Ge", "Ge", "Ge", "Ge", "Ge", "Ge", "Ge", "Ge", "Ge", "Ge", "Ge", "Ge", "Ge", "Ge", "Ge", "Ge", "Ge", "Ge", "W", "B", "B", "W", "W", "W", "W", "W", "B", "W", "W", "B", "B", "B", "W", "W", "W", "W", "W", "W", "W", "W", "B", "B", "B", "B", "W", "W", "W", "W", "W", "W", "W", "W", "B", "B", "B", "B", "W", "W", "W", "W", "W", "W", "W", "W", "B", "B"], "cartesian_positions_angstrom": [[-1.682, -1.292, -15.057], [-7.724, -5.305, -15.057], [-3.524, -5.877, -14.924], [-5.535, -1.849, -14.899], [-8.244, -3.089, -14.647], [-6.239, -7.12, -14.616], [-8.935, -7.222, -14.568], [-2.898, -3.222, -14.534], [-5.657, -4.39, -14.36], [-7.66, -0.364, -14.224], [-3.414, -1.038, -14.176], [-9.385, -5.028, -14.194], [-3.915, -4.597, -12.951], [-5.817, -0.573, -12.879], [-1.649, -1.336, -12.687], [-7.516, -5.324, -12.682], [-10.333, -6.221, -12.36], [-6.898, -2.545, -12.357], [-5.066, -6.465, -12.295], [-4.297, -2.354, -12.226], [-7.763, -7.813, -12.188], [-9.338, -3.728, -12.074], [-5.52, -4.295, -12.137], [-7.559, -0.3, -11.371], [-3.853, -4.702, -10.706], [-2.479, -1.942, -10.124], [-6.56, -6.007, -9.976], [-5.756, -2.065, -9.959], [-9.231, -6.083, -9.938], [-9.969, -3.984, -8.646], [-2.172, -0.004, -8.555], [-5.922, -0.028, -8.546], [-6.017, -4.044, -8.516], [-0.026, 0.008, -7.241], [-3.957, -4.066, -7.143], [-8.02, -3.926, -7.098], [-4.039, -0.029, -6.988], [-4.007, -6.058, -5.71], [-8.034, -5.974, -5.678], [-8.028, -1.939, -5.693], [-4.007, -2.071, -5.663], [-6.02, -2.007, -4.257], [-2.007, -2.007, -4.257], [-6.02, -6.02, -4.257], [-10.033, -6.02, -4.257], [-6.02, 0.0, -2.838], [-2.007, 0.0, -2.838], [-6.02, -4.013, -2.838], [-10.033, -4.013, -2.838], [-4.013, -4.013, -1.419], [-8.027, -4.013, -1.419], [0.0, 0.0, -1.419], [-4.013, 0.0, -1.419], [-4.013, -2.007, 0.0], [-8.027, -2.007, 0.0], [-4.013, -6.02, 0.0], [-8.027, -6.02, 0.0], [-10.033, -6.02, 1.419], [-6.02, -6.02, 1.419], [-6.02, -2.007, 1.419], [-2.007, -2.007, 1.419], [-10.033, -4.013, 2.838], [-6.02, -4.013, 2.838], [-6.02, 0.0, 2.838], [-2.007, 0.0, 2.838], [-8.027, -8.027, 4.257], [-4.013, -8.027, 4.257], [-4.013, -4.013, 4.257], [-8.027, -4.013, 4.257], [-8.054, -6.023, 5.78], [-4.051, -6.023, 5.629], [-3.976, -1.982, 5.674], [-7.981, -2.035, 5.68], [-1.942, -2.082, 7.091], [-5.946, -2.034, 7.191], [-5.959, -6.015, 7.214], [-10.195, -6.014, 7.187], [-1.702, -0.101, 8.565], [-6.845, 0.017, 8.636], [-5.273, -3.979, 8.671], [-2.37, -4.001, 8.666], [-4.46, -0.978, 9.08], [-7.681, -5.78, 9.37], [-9.654, -6.919, 10.751], [-7.863, -2.342, 10.695], [-5.828, -6.31, 10.754], [-3.692, -2.914, 10.753], [-4.365, -8.147, 10.889], [-9.134, -4.238, 11.024], [-6.417, -4.116, 11.006], [-7.034, -8.228, 11.062], [-1.552, -2.027, 11.372], [-5.837, -1.429, 11.416], [-3.796, -5.472, 11.424], [-7.612, -6.04, 11.633], [-9.966, -5.678, 12.802], [-3.959, -1.665, 12.8], [-7.825, -2.285, 12.987], [-5.783, -6.295, 13.01], [-11.192, -7.608, 13.288], [-2.479, -3.472, 13.23], [-5.165, -3.592, 13.311], [-8.518, -7.507, 13.257], [-1.863, -0.796, 13.598], [-7.882, -4.799, 13.636], [-3.684, -5.401, 13.744], [-5.712, -1.4, 13.755], [-6.049, -5.05, 15.065], [-8.057, -1.036, 15.053], [-9.892, -5.661, 15.172], [-3.866, -1.647, 15.178], [-4.576, -6.869, 15.485], [-6.589, -2.854, 15.487], [-9.264, -2.964, 15.558], [-7.251, -6.978, 15.563], [-3.946, -4.17, 15.85], [-9.969, -8.185, 15.858], [-7.794, -4.782, 15.999], [-1.772, -0.765, 15.984], [-10.138, -4.427, 17.286], [-4.116, -0.412, 17.292], [-5.951, -5.038, 17.421], [-7.958, -1.023, 17.417], [-8.676, -6.242, 17.735], [-2.644, -2.221, 17.736], [-5.324, -2.333, 17.77], [-3.316, -6.347, 17.793], [-8.038, -3.549, 18.082], [-6.024, -7.566, 18.094], [-3.849, -4.158, 18.213], [-9.888, -8.155, 18.249]]}, "structure_relaxed_in_r2scan": {"lattice_angstrom": [[-8.027, 0.0, 0.0], [-4.013, -8.027, 0.0], [1.509, 1.568, 34.597]], "species": ["B", "B", "W", "W", "W", "W", "W", "W", "W", "W", "B", "B", "B", "B", "W", "W", "W", "W", "W", "W", "Ge", "Ge", "B", "Ge", "Ge", "Ge", "Ge", "Ge", "Ge", "Ge", "Ge", "Ge", "Ge", "Ge", "Ge", "Ge", "Ge", "Ge", "Ge", "Ge", "Ge", "Ge", "Ge", "Ge", "Ge", "Ge", "Ge", "Ge", "Ge", "Ge", "Ge", "Ge", "Ge", "Ge", "Ge", "Ge", "Ge", "Ge", "Ge", "Ge", "Ge", "Ge", "Ge", "Ge", "Ge", "Ge", "Ge", "Ge", "Ge", "Ge", "Ge", "Ge", "Ge", "Ge", "Ge", "Ge", "Ge", "Ge", "Ge", "Ge", "Ge", "Ge", "Ge", "W", "B", "B", "W", "W", "W", "W", "W", "B", "W", "W", "B", "B", "B", "W", "W", "W", "W", "W", "W", "W", "W", "B", "B", "B", "B", "W", "W", "W", "W", "W", "W", "W", "W", "B", "B", "B", "B", "W", "W", "W", "W", "W", "W", "W", "W", "B", "B"], "cartesian_positions_angstrom": [[-1.691, -1.342, -15.029], [-7.726, -5.339, -15.053], [-3.538, -5.934, -14.921], [-5.558, -1.889, -14.888], [-8.263, -3.131, -14.63], [-6.256, -7.166, -14.6], [-8.954, -7.256, -14.579], [-2.914, -3.281, -14.512], [-5.655, -4.448, -14.352], [-7.669, -0.428, -14.217], [-3.425, -1.094, -14.179], [-9.406, -5.082, -14.192], [-3.935, -4.68, -12.939], [-5.83, -0.64, -12.849], [-1.709, -1.352, -12.651], [-7.567, -5.307, -12.679], [-10.337, -6.332, -12.372], [-6.958, -2.615, -12.328], [-5.133, -6.534, -12.247], [-4.352, -2.432, -12.296], [-7.791, -7.815, -12.137], [-9.433, -3.766, -12.053], [-5.548, -4.368, -12.102], [-7.629, -0.381, -11.342], [-3.88, -4.81, -10.645], [-2.554, -1.983, -10.11], [-6.611, -6.038, -9.961], [-5.736, -2.038, -9.946], [-9.275, -6.087, -9.925], [-9.961, -3.998, -8.63], [-2.185, -0.034, -8.551], [-5.91, -0.019, -8.515], [-6.03, -4.051, -8.522], [-0.029, 0.008, -7.229], [-3.966, -4.064, -7.15], [-8.02, -3.927, -7.086], [-4.031, -0.037, -6.964], [-4.011, -6.049, -5.71], [-8.034, -5.981, -5.675], [-8.026, -1.944, -5.688], [-4.008, -2.085, -5.659], [-6.02, -2.007, -4.257], [-2.007, -2.007, -4.257], [-6.02, -6.02, -4.257], [-10.033, -6.02, -4.257], [-6.02, 0.0, -2.838], [-2.007, 0.0, -2.838], [-6.02, -4.013, -2.838], [-10.033, -4.013, -2.838], [-4.013, -4.013, -1.419], [-8.027, -4.013, -1.419], [0.0, 0.0, -1.419], [-4.013, 0.0, -1.419], [-4.013, -2.007, 0.0], [-8.027, -2.007, 0.0], [-4.013, -6.02, 0.0], [-8.027, -6.02, 0.0], [-10.033, -6.02, 1.419], [-6.02, -6.02, 1.419], [-6.02, -2.007, 1.419], [-2.007, -2.007, 1.419], [-10.033, -4.013, 2.838], [-6.02, -4.013, 2.838], [-6.02, 0.0, 2.838], [-2.007, 0.0, 2.838], [-8.027, -8.027, 4.257], [-4.013, -8.027, 4.257], [-4.013, -4.013, 4.257], [-8.027, -4.013, 4.257], [-8.02, -6.016, 5.784], [-4.038, -6.027, 5.616], [-4.006, -1.98, 5.68], [-8.011, -2.033, 5.674], [-1.98, -2.067, 7.092], [-6.002, -1.998, 7.158], [-5.912, -5.983, 7.214], [-10.176, -5.988, 7.154], [-1.711, -0.09, 8.584], [-6.833, 0.05, 8.615], [-5.298, -3.91, 8.63], [-2.343, -4.0, 8.656], [-4.435, -0.897, 9.137], [-7.656, -5.836, 9.412], [-9.657, -6.922, 10.745], [-7.85, -2.315, 10.724], [-5.823, -6.3, 10.755], [-3.694, -2.899, 10.687], [-4.347, -8.124, 10.862], [-9.12, -4.214, 11.047], [-6.406, -4.109, 11.007], [-7.019, -8.225, 11.148], [-1.556, -2.022, 11.384], [-5.828, -1.427, 11.451], [-3.812, -5.45, 11.428], [-7.662, -6.031, 11.672], [-9.975, -5.677, 12.785], [-3.923, -1.675, 12.797], [-7.822, -2.271, 13.008], [-5.79, -6.269, 13.016], [-11.204, -7.594, 13.31], [-2.483, -3.48, 13.223], [-5.173, -3.576, 13.339], [-8.53, -7.516, 13.28], [-1.848, -0.798, 13.616], [-7.896, -4.809, 13.651], [-3.705, -5.39, 13.76], [-5.746, -1.389, 13.787], [-6.054, -5.042, 15.068], [-8.04, -1.018, 15.056], [-9.887, -5.628, 15.179], [-3.864, -1.612, 15.185], [-4.579, -6.856, 15.499], [-6.593, -2.842, 15.498], [-9.279, -2.938, 15.572], [-7.256, -6.96, 15.588], [-3.961, -4.178, 15.855], [-9.982, -8.185, 15.867], [-7.814, -4.762, 16.021], [-1.79, -0.739, 16.01], [-10.132, -4.41, 17.297], [-4.111, -0.397, 17.304], [-5.954, -5.007, 17.438], [-7.964, -0.984, 17.434], [-8.68, -6.227, 17.733], [-2.647, -2.206, 17.741], [-5.334, -2.307, 17.797], [-3.329, -6.321, 17.825], [-8.058, -3.54, 18.096], [-6.041, -7.575, 18.116], [-3.861, -4.132, 18.23], [-9.899, -8.131, 18.257]]}}, {"contact_face": "(110)", "contact_strains_percent": [5.5, -2.1], "area_angstrom2": 96.6, "formula": "B40Ge94W70", "electron_barrier_eV": 0.47, "hole_barrier_eV": 0.18, "interface_energy_J_per_m2": 1.93, "k_mesh": [4, 2, 1], "largest_force_eV_per_angstrom": 0.046, "relaxation_settled": true, "thickest_mixed_layer_angstrom": 0.0, "contact_atoms": 110, "contact_atoms_over_3.6_angstrom_from_the_semiconductors": 68, "structure_from_the_learned_potential": {"lattice_angstrom": [[-8.027, 0.0, 0.0], [-4.013, -12.04, 0.0], [1.985, 0.781, 36.761]], "species": ["W", "W", "W", "W", "W", "W", "W", "W", "W", "W", "W", "W", "W", "W", "W", "B", "B", "B", "B", "B", "B", "B", "B", "B", "B", "W", "W", "W", "W", "W", "Ge", "Ge", "Ge", "Ge", "Ge", "Ge", "Ge", "Ge", "Ge", "Ge", "Ge", "Ge", "Ge", "Ge", "Ge", "Ge", "Ge", "Ge", "Ge", "Ge", "Ge", "Ge", "Ge", "Ge", "Ge", "Ge", "Ge", "Ge", "Ge", "Ge", "Ge", "Ge", "Ge", "Ge", "Ge", "Ge", "Ge", "Ge", "Ge", "Ge", "Ge", "Ge", "Ge", "Ge", "Ge", "Ge", "Ge", "Ge", "Ge", "Ge", "Ge", "Ge", "Ge", "Ge", "Ge", "Ge", "Ge", "Ge", "Ge", "Ge", "Ge", "Ge", "Ge", "Ge", "Ge", "Ge", "Ge", "Ge", "Ge", "Ge", "Ge", "Ge", "Ge", "Ge", "Ge", "Ge", "Ge", "Ge", "Ge", "Ge", "Ge", "Ge", "Ge", "Ge", "Ge", "Ge", "Ge", "Ge", "Ge", "Ge", "Ge", "Ge", "Ge", "Ge", "W", "W", "W", "W", "W", "B", "B", "B", "B", "B", "B", "B", "B", "B", "B", "W", "W", "W", "W", "W", "W", "W", "W", "W", "W", "W", "W", "W", "W", "W", "W", "W", "W", "W", "W", "B", "B", "B", "B", "B", "B", "B", "B", "B", "B", "W", "W", "W", "W", "W", "W", "W", "W", "W", "W", "W", "W", "W", "W", "W", "W", "W", "W", "W", "W", "B", "B", "B", "B", "B", "B", "B", "B", "B", "B", "W", "W", "W", "W", "W"], "cartesian_positions_angstrom": [[-3.183, -2.437, -13.82], [-7.196, -9.659, -13.818], [-3.187, -7.244, -13.808], [-7.191, -0.015, -13.81], [-7.204, -4.84, -13.801], [-5.838, -2.391, -13.674], [-9.854, -9.617, -13.674], [-5.85, -7.202, -13.668], [-1.834, -4.802, -13.665], [-1.826, 0.021, -13.662], [-8.55, -2.392, -12.478], [-4.534, -9.673, -12.453], [-8.586, -7.243, -12.433], [-4.524, -4.875, -12.422], [-4.536, -0.075, -12.422], [-8.313, -9.889, -11.846], [-10.767, -8.309, -11.83], [-2.736, -3.502, -11.817], [-4.299, -2.624, -11.82], [-4.32, -7.435, -11.816], [-6.772, -5.934, -11.809], [-6.745, -10.741, -11.812], [-6.741, -1.097, -11.814], [-8.346, -5.038, -11.797], [-0.288, -0.182, -11.8], [-6.505, -8.349, -11.184], [-6.505, -3.56, -11.174], [-2.465, -1.121, -11.157], [-10.493, -10.772, -11.153], [-2.492, -5.922, -11.126], [-9.275, -8.638, -10.262], [-9.185, -3.589, -10.243], [-5.296, -1.442, -10.136], [-5.232, -10.709, -10.126], [-5.294, -6.064, -10.111], [-6.072, -8.113, -8.638], [-6.106, -3.978, -8.628], [-10.051, -11.641, -8.622], [-2.044, -0.445, -8.609], [-10.026, -7.326, -8.326], [-2.064, -4.773, -8.315], [0.004, -0.141, -7.209], [-8.03, -11.89, -7.197], [-4.064, -8.039, -7.168], [-4.105, -3.973, -7.162], [-8.019, -4.133, -7.052], [-7.981, -7.908, -7.042], [-7.986, -6.017, -5.564], [-8.023, -2.058, -5.69], [-4.068, -6.01, -5.706], [-4.021, -1.914, -5.745], [-8.017, -9.972, -5.683], [-4.022, -10.109, -5.753], [-6.02, -10.033, -4.257], [-6.02, -6.02, -4.257], [-10.033, -10.033, -4.257], [-2.007, -6.02, -4.257], [-2.007, -2.007, -4.257], [-6.02, -2.007, -4.257], [-6.02, -8.027, -2.838], [-6.02, -4.013, -2.838], [-10.033, -8.027, -2.838], [-2.007, -4.013, -2.838], [-2.007, 0.0, -2.838], [-6.02, 0.0, -2.838], [-4.013, -12.04, -1.419], [-4.013, -8.027, -1.419], [-8.027, -12.04, -1.419], [-8.027, -8.027, -1.419], [-8.027, -4.013, -1.419], [-4.013, -4.013, -1.419], [-4.013, -10.033, 0.0], [-4.013, -6.02, 0.0], [-8.027, -10.033, 0.0], [-8.027, -6.02, 0.0], [-8.027, -2.007, 0.0], [-4.013, -2.007, 0.0], [-6.02, -2.007, 1.419], [-10.033, -10.033, 1.419], [-2.007, -2.007, 1.419], [-6.02, -10.033, 1.419], [-6.02, -6.02, 1.419], [-2.007, -6.02, 1.419], [-6.02, 0.0, 2.838], [-10.033, -8.027, 2.838], [-2.007, 0.0, 2.838], [-6.02, -8.027, 2.838], [-6.02, -4.013, 2.838], [-2.007, -4.013, 2.838], [-4.013, -4.013, 4.257], [-8.027, -12.04, 4.257], [-8.027, -4.013, 4.257], [-4.013, -12.04, 4.257], [-4.013, -8.027, 4.257], [-8.027, -8.027, 4.257], [-4.036, -2.012, 5.717], [-8.072, -10.035, 5.68], [-8.008, -2.001, 5.704], [-3.967, -10.033, 5.599], [-4.007, -6.028, 5.706], [-8.052, -6.016, 5.713], [-5.963, -10.038, 6.921], [-1.998, -1.949, 7.112], [-6.026, -6.086, 7.12], [-10.107, -10.031, 7.132], [-2.026, -5.936, 7.199], [-6.034, -2.089, 7.211], [-5.974, -11.908, 8.44], [-6.005, -8.177, 8.45], [-10.13, -8.002, 8.596], [-6.075, -0.013, 8.605], [-2.014, -3.862, 8.633], [-6.018, -4.176, 8.644], [-8.076, -8.794, 9.724], [-8.014, -11.345, 9.743], [-8.071, -4.46, 10.037], [-4.038, -3.628, 10.05], [-4.109, -8.023, 10.047], [-0.067, -0.083, 10.053], [-11.328, -10.091, 11.515], [-7.249, -2.681, 11.534], [-3.303, -5.477, 11.55], [-7.197, -7.611, 11.653], [-3.264, -0.632, 11.675], [-8.534, -9.954, 12.532], [-4.494, -2.76, 12.568], [-8.508, -5.159, 12.572], [-4.52, -7.59, 12.587], [-0.508, -0.341, 12.597], [-6.36, -9.07, 13.208], [-6.326, -4.214, 13.214], [-4.782, -9.963, 13.224], [-4.75, -5.128, 13.23], [-8.766, -2.734, 13.23], [-8.775, -7.537, 13.23], [-10.357, -11.468, 13.231], [-2.313, -6.66, 13.234], [-4.762, -0.301, 13.242], [-2.312, -1.888, 13.259], [-2.546, -4.108, 13.838], [-10.563, -8.91, 13.837], [-6.597, -11.271, 13.848], [-6.56, -1.665, 13.869], [-6.562, -6.425, 13.894], [-7.866, -4.015, 15.078], [-7.874, -8.836, 15.079], [-3.863, -11.236, 15.079], [-3.853, -1.611, 15.088], [-3.851, -6.426, 15.088], [-5.218, -8.871, 15.213], [-5.205, -4.048, 15.224], [-9.225, -11.277, 15.221], [-1.196, -1.65, 15.23], [-9.222, -6.47, 15.233], [-6.532, -6.42, 16.496], [-2.518, -4.016, 16.479], [-6.53, -1.603, 16.489], [-6.536, -11.239, 16.484], [-10.548, -8.83, 16.476], [-4.456, -5.317, 17.122], [-8.467, -2.912, 17.12], [-4.457, -0.499, 17.12], [-4.462, -10.129, 17.117], [-8.468, -7.727, 17.122], [-2.627, -6.399, 17.128], [-6.635, -3.993, 17.124], [-2.624, -1.582, 17.127], [-10.652, -11.216, 17.122], [-6.636, -8.807, 17.123], [-4.548, -7.673, 17.756], [-8.566, -5.259, 17.758], [-4.547, -2.852, 17.758], [-0.538, -0.444, 17.755], [-8.565, -10.074, 17.755], [-3.208, -5.263, 19.091], [-7.221, -2.857, 19.087], [-3.208, -0.446, 19.088], [-11.235, -10.08, 19.085], [-7.222, -7.672, 19.089], [-9.881, -7.635, 19.086], [-5.867, -5.225, 19.091], [-1.854, -2.821, 19.086], [-5.866, -0.408, 19.087], [-5.868, -10.043, 19.086], [-8.565, -5.257, 20.419], [-4.547, -2.854, 20.418], [-0.539, -0.441, 20.416], [-8.561, -10.075, 20.415], [-4.551, -7.666, 20.417], [-6.636, -3.994, 21.054], [-2.625, -1.587, 21.048], [-10.65, -11.217, 21.052], [-6.637, -8.81, 21.049], [-2.625, -6.403, 21.053], [-4.463, -5.314, 21.059], [-8.472, -2.91, 21.053], [-4.458, -0.5, 21.056], [-4.455, -10.136, 21.053], [-8.475, -7.722, 21.056], [-6.538, -6.426, 21.69], [-2.523, -4.016, 21.698], [-6.534, -1.606, 21.678], [-6.533, -11.242, 21.695], [-10.547, -8.83, 21.685]]}, "structure_relaxed_in_r2scan": {"lattice_angstrom": [[-8.027, 0.0, 0.0], [-4.013, -12.04, 0.0], [1.988, 0.749, 36.681]], "species": ["W", "W", "W", "W", "W", "W", "W", "W", "W", "W", "W", "W", "W", "W", "W", "B", "B", "B", "B", "B", "B", "B", "B", "B", "B", "W", "W", "W", "W", "W", "Ge", "Ge", "Ge", "Ge", "Ge", "Ge", "Ge", "Ge", "Ge", "Ge", "Ge", "Ge", "Ge", "Ge", "Ge", "Ge", "Ge", "Ge", "Ge", "Ge", "Ge", "Ge", "Ge", "Ge", "Ge", "Ge", "Ge", "Ge", "Ge", "Ge", "Ge", "Ge", "Ge", "Ge", "Ge", "Ge", "Ge", "Ge", "Ge", "Ge", "Ge", "Ge", "Ge", "Ge", "Ge", "Ge", "Ge", "Ge", "Ge", "Ge", "Ge", "Ge", "Ge", "Ge", "Ge", "Ge", "Ge", "Ge", "Ge", "Ge", "Ge", "Ge", "Ge", "Ge", "Ge", "Ge", "Ge", "Ge", "Ge", "Ge", "Ge", "Ge", "Ge", "Ge", "Ge", "Ge", "Ge", "Ge", "Ge", "Ge", "Ge", "Ge", "Ge", "Ge", "Ge", "Ge", "Ge", "Ge", "Ge", "Ge", "Ge", "Ge", "Ge", "Ge", "W", "W", "W", "W", "W", "B", "B", "B", "B", "B", "B", "B", "B", "B", "B", "W", "W", "W", "W", "W", "W", "W", "W", "W", "W", "W", "W", "W", "W", "W", "W", "W", "W", "W", "W", "B", "B", "B", "B", "B", "B", "B", "B", "B", "B", "W", "W", "W", "W", "W", "W", "W", "W", "W", "W", "W", "W", "W", "W", "W", "W", "W", "W", "W", "W", "B", "B", "B", "B", "B", "B", "B", "B", "B", "B", "W", "W", "W", "W", "W"], "cartesian_positions_angstrom": [[-3.194, -2.378, -13.802], [-7.201, -9.602, -13.8], [-3.197, -7.19, -13.795], [-7.195, 0.043, -13.793], [-7.218, -4.778, -13.778], [-5.833, -2.33, -13.657], [-9.843, -9.55, -13.648], [-5.84, -7.139, -13.652], [-1.827, -4.74, -13.644], [-1.817, 0.09, -13.646], [-8.564, -2.352, -12.461], [-4.545, -9.664, -12.428], [-8.584, -7.221, -12.411], [-4.549, -4.835, -12.411], [-4.544, -0.043, -12.399], [-8.322, -9.864, -11.808], [-10.763, -8.286, -11.802], [-2.746, -3.475, -11.804], [-4.316, -2.596, -11.794], [-4.329, -7.429, -11.791], [-6.754, -5.912, -11.782], [-6.746, -10.71, -11.795], [-6.73, -1.079, -11.784], [-8.347, -5.031, -11.745], [-0.289, -0.158, -11.76], [-6.524, -8.326, -11.179], [-6.55, -3.52, -11.179], [-2.494, -1.098, -11.151], [-10.531, -10.749, -11.151], [-2.529, -5.899, -11.149], [-9.288, -8.621, -10.233], [-9.204, -3.578, -10.23], [-5.261, -1.462, -10.11], [-5.23, -10.665, -10.08], [-5.236, -6.089, -10.094], [-6.098, -8.147, -8.631], [-6.101, -4.058, -8.654], [-10.055, -11.672, -8.636], [-2.055, -0.437, -8.61], [-10.02, -7.357, -8.305], [-2.045, -4.762, -8.308], [-0.002, -0.135, -7.207], [-8.043, -11.921, -7.191], [-4.081, -8.05, -7.158], [-4.109, -4.001, -7.161], [-7.999, -4.144, -7.046], [-7.987, -7.946, -7.017], [-7.986, -6.034, -5.564], [-8.023, -2.059, -5.69], [-4.065, -6.025, -5.701], [-4.021, -1.94, -5.741], [-8.021, -10.01, -5.67], [-4.021, -10.114, -5.745], [-6.02, -10.033, -4.257], [-6.02, -6.02, -4.257], [-10.033, -10.033, -4.257], [-2.007, -6.02, -4.257], [-2.007, -2.007, -4.257], [-6.02, -2.007, -4.257], [-6.02, -8.027, -2.838], [-6.02, -4.013, -2.838], [-10.033, -8.027, -2.838], [-2.007, -4.013, -2.838], [-2.007, 0.0, -2.838], [-6.02, 0.0, -2.838], [-4.013, -12.04, -1.419], [-4.013, -8.027, -1.419], [-8.027, -12.04, -1.419], [-8.027, -8.027, -1.419], [-8.027, -4.013, -1.419], [-4.013, -4.013, -1.419], [-4.013, -10.033, 0.0], [-4.013, -6.02, 0.0], [-8.027, -10.033, 0.0], [-8.027, -6.02, 0.0], [-8.027, -2.007, 0.0], [-4.013, -2.007, 0.0], [-6.02, -2.007, 1.419], [-10.033, -10.033, 1.419], [-2.007, -2.007, 1.419], [-6.02, -10.033, 1.419], [-6.02, -6.02, 1.419], [-2.007, -6.02, 1.419], [-6.02, 0.0, 2.838], [-10.033, -8.027, 2.838], [-2.007, 0.0, 2.838], [-6.02, -8.027, 2.838], [-6.02, -4.013, 2.838], [-2.007, -4.013, 2.838], [-4.013, -4.013, 4.257], [-8.027, -12.04, 4.257], [-8.027, -4.013, 4.257], [-4.013, -12.04, 4.257], [-4.013, -8.027, 4.257], [-8.027, -8.027, 4.257], [-4.041, -2.013, 5.714], [-8.07, -10.037, 5.682], [-8.008, -2.002, 5.702], [-3.96, -10.035, 5.592], [-4.001, -6.036, 5.705], [-8.052, -6.023, 5.717], [-5.953, -10.054, 6.918], [-2.003, -1.986, 7.101], [-6.02, -6.085, 7.119], [-10.106, -10.047, 7.133], [-2.026, -5.96, 7.202], [-6.036, -2.096, 7.206], [-5.978, -11.942, 8.42], [-5.983, -8.188, 8.443], [-10.139, -8.03, 8.604], [-6.094, -0.026, 8.601], [-2.029, -3.893, 8.634], [-6.031, -4.172, 8.647], [-8.053, -8.787, 9.714], [-8.007, -11.377, 9.732], [-8.087, -4.479, 10.047], [-4.046, -3.672, 10.077], [-4.112, -8.1, 10.087], [-0.096, -0.126, 10.06], [-11.274, -10.134, 11.528], [-7.25, -2.675, 11.518], [-3.272, -5.514, 11.542], [-7.214, -7.642, 11.664], [-3.282, -0.634, 11.657], [-8.561, -9.955, 12.586], [-4.527, -2.762, 12.586], [-8.531, -5.148, 12.587], [-4.561, -7.575, 12.614], [-0.522, -0.341, 12.61], [-6.358, -9.09, 13.178], [-6.327, -4.211, 13.193], [-4.765, -9.969, 13.217], [-4.742, -5.134, 13.217], [-8.769, -2.726, 13.23], [-8.783, -7.529, 13.235], [-10.365, -11.483, 13.224], [-2.326, -6.651, 13.228], [-4.759, -0.3, 13.232], [-2.319, -1.878, 13.242], [-2.555, -4.1, 13.833], [-10.586, -8.891, 13.844], [-6.593, -11.281, 13.846], [-6.568, -1.676, 13.865], [-6.574, -6.407, 13.894], [-7.854, -3.969, 15.084], [-7.865, -8.798, 15.078], [-3.85, -11.197, 15.086], [-3.84, -1.567, 15.082], [-3.844, -6.388, 15.092], [-5.228, -8.838, 15.213], [-5.206, -4.015, 15.227], [-9.235, -11.247, 15.23], [-1.198, -1.62, 15.235], [-9.231, -6.438, 15.236], [-6.522, -6.372, 16.485], [-2.504, -3.972, 16.472], [-6.518, -1.548, 16.484], [-6.524, -11.194, 16.479], [-10.538, -8.781, 16.471], [-4.431, -5.305, 17.098], [-8.44, -2.902, 17.097], [-4.425, -0.494, 17.093], [-4.434, -10.12, 17.094], [-8.445, -7.712, 17.095], [-2.646, -6.349, 17.113], [-6.654, -3.94, 17.107], [-2.651, -1.529, 17.106], [-10.674, -11.162, 17.109], [-6.66, -8.752, 17.102], [-4.554, -7.663, 17.721], [-8.569, -5.254, 17.724], [-4.552, -2.847, 17.721], [-0.541, -0.44, 17.723], [-8.568, -10.067, 17.718], [-3.201, -5.217, 19.059], [-7.215, -2.811, 19.058], [-3.202, -0.398, 19.057], [-11.225, -10.031, 19.06], [-7.216, -7.627, 19.057], [-9.882, -7.592, 19.059], [-5.865, -5.187, 19.066], [-1.855, -2.778, 19.054], [-5.865, -0.37, 19.055], [-5.866, -10.002, 19.056], [-8.566, -5.255, 20.398], [-4.555, -2.852, 20.394], [-0.544, -0.442, 20.391], [-8.564, -10.073, 20.395], [-4.556, -7.669, 20.394], [-6.66, -3.939, 21.015], [-2.648, -1.536, 21.002], [-10.67, -11.167, 21.01], [-6.664, -8.757, 21.009], [-2.651, -6.353, 21.007], [-4.434, -5.31, 21.024], [-8.446, -2.902, 21.02], [-4.431, -0.495, 21.02], [-4.426, -10.133, 21.02], [-8.439, -7.724, 21.022], [-6.524, -6.382, 21.64], [-2.513, -3.973, 21.642], [-6.523, -1.558, 21.632], [-6.52, -11.203, 21.645], [-10.533, -8.779, 21.633]]}}], "notes_on_the_results": {"notes": ["the chemical potentials given are in the middle of the range that the two crystals allow; the search could add or remove atoms at those, as if from a reservoir, and the interface energy includes what that gained; had the two crystals been their only source, with pure elements left over, the same cells would give about 2.1 J/m², or less if those elements reacted in turn", "at hole barriers under 0.02 eV the Fermi level is inside r²SCAN's own valence band, whose holes may hold the barrier up"]}, "run_times": ["structure search with the learned potential PET-MAD, 4 runs (124 to 204 atoms): 618 to 1,181 s each on 16 vCPUs (AMD EPYC).", "r²SCAN relaxation in our DFT code, 4 runs (124 to 204 atoms): 205 to 467 s each on 16 vCPUs (AMD EPYC).", "r²SCAN single point in our DFT code (124 atoms): 492 s on 16 vCPUs (AMD EPYC).", "r²SCAN single point in our DFT code, 2 runs (204 atoms): 148 to 320 s each on 60 vCPUs (AMD EPYC).", "r²SCAN single point in our DFT code (131 atoms): 149 s on 16 vCPUs (AMD EPYC)."]}